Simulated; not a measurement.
{"formula": "CoTaTe2", "space_group": "P3m1", "property": "band gap under pressure", "method": {"name": "r²SCAN+rVV10, from cells of slightly less and more volume with the shape and atoms relaxed, at 0 K", "program": "dft", "known_error": "In our tests of r²SCAN on nine mostly stiff crystals without moments, the gap's dE/d ln V was on average 1.0 eV from the measured one and its dE/dP 7 meV per GPa, though a soft crystal's error per GPa can be many times that."}, "notes": ["Its molecules, chains or layers are only weakly bound to one another, so the modulus, and any slope per GPa, is rough.", "The slopes leave out spin–orbit coupling, which can change them.", "The remaining notes are on the crystal's structure and ground state.", "Without spin–orbit coupling, a narrow gap in r²SCAN+rVV10 of a compound of Sb, Te, Hg or Tl can be too wide as well as too narrow.", "With spin–orbit coupling a gap in r²SCAN+rVV10 is usually too narrow, so it needn't be nearer the real one than the gap without."], "caution": "Some of these results are doubtful; see the notes after them.", "values": {"gap_slope_with_pressure_meV_per_GPa": -4.9, "gap_slope_with_log_volume_eV": 0.19, "least_direct_gap_slope_with_log_volume_eV": -1.25, "hydrostatic_bulk_modulus_GPa": 38.2}, "structure": {"cell": {"a": 3.975, "c": 6.916}, "sites": [["Co", "1a", 0, 0, 0], ["Ta", "1b", "1/3", "2/3", 0.1212], ["Te", "1a", 0, 0, 0.364], ["Te", "1c", "2/3", "1/3", 0.831]], "relaxed_in": "r²SCAN+rVV10", "starting_structure": "a calculated one from the Alexandria database"}, "ground_state": {"method": "r²SCAN+rVV10", "program": "dft", "energy_above_hull_meV_per_atom": 0, "band_gap_eV": 0.53, "band_gap_with_spin_orbit_eV": 0.4, "magnetic_order": "none"}, "notes_on_the_results": {"notes": ["With 2% less and more volume (steps of 0.02 in ln V), and the shape and atoms relaxed, the pressure changes by +0.86 and −0.67 GPa, which is a bulk modulus of 38.2 GPa. Each 1% of volume changes a by 0.12% and c by 0.77%.", "The r²SCAN+rVV10 gap changes by −4 meV when squeezed and by +3 meV when stretched, so dE/d ln V is 0.19 eV and dE/dP is −4.9 meV per GPa.", "The least direct gap changes by +24 meV when squeezed and by −26 meV when stretched, so its dE/d ln V is −1.25 eV and its dE/dP is 32.7 meV per GPa.", "A slope of under 1 eV in the volume is within the method's error, so even its sign is unsure."]}, "run_times": {"this_property": ["r²SCAN+rVV10 relaxation in a fixed cell, 5 runs (4 atoms, 450 k-points): from 10 s (1 step) to 26 s (5 steps) on 4 vCPUs (AMD EPYC), summing to 96 s.", "r²SCAN+rVV10 single point with band energies, 3 runs (4 atoms, 288 k-points, bands at 55 k-points): 9 to 11 s each on 4 vCPUs (AMD EPYC), summing to 30 s.", "Together these used 8.4 vCPU-minutes."]}}